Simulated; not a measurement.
{"formula": "K2GaCl4F", "space_group": "P4/mmm", "property": "spin–orbit splittings at the band edges", "method": {"name": "r²SCAN with spin–orbit coupling", "program": "dft", "known_error": "In our tests on 11 semiconductors with no atom heavier than tellurium, r²SCAN's split-off energies were typically 5% under the measured ones (in Carrier and Wei, arXiv:cond-mat/0403409), while its gaps are usually too narrow, and its spin splittings have had only one test against measurement (Sakano et al., arXiv:1205.3005)."}, "notes": ["The bands, and so the gap, were made self-consistent with spin–orbit coupling, with no atom moved.", "The crystal has an inversion, which with time reversal keeps every level twofold, so no band's spins are split.", "The remaining notes are on the crystal's structure and ground state.", "The gap of a halide in r²SCAN+rVV10 is typically 25 to 35% too narrow, by our tests."], "values": {"r²SCAN_gap_without_the_coupling_eV": 3.93, "r²SCAN_gap_with_the_coupling_eV": 3.93, "valence_top_at": "Z", "conduction_bottom_at": "Γ", "valence_spin_splitting_meV": 0, "valence_spin_splitting_coefficient_α_eV_Å": 0, "conduction_spin_splitting_meV": 0, "conduction_spin_splitting_coefficient_α_eV_Å": 0}, "structure": {"cell": {"a": 7.043, "c": 3.965}, "sites": [["K", "2e", 0, 0.5, 0.5], ["Ga", "1a", 0, 0, 0], ["Cl", "4j", 0.2347, 0.2347, 0], ["F", "1b", 0, 0, 0.5]], "relaxed_in": "r²SCAN+rVV10", "starting_structure": "a calculated one, made by putting other elements into a structure from the Materials Project or the Crystallography Open Database and relaxing it with the learned potential PET-OMat"}, "ground_state": {"method": "r²SCAN+rVV10", "program": "dft", "energy_above_hull_meV_per_atom": 10, "magnetic_order": "none"}, "notes_on_the_results": {"notes": ["Without the coupling, neither edge is a threefold level that lies clear of the other bands, so no split-off energy is given."]}, "run_times": {"this_property": ["r²SCAN single point, 2 runs (8 atoms): 6 s (48 k-points) and 14 s (192 k-points) on 4 vCPUs (Intel Xeon).", "r²SCAN single point with band energies, 2 runs (8 atoms, 48 k-points): 10 s (bands at 53 k-points) and 15 s (bands at 12 k-points) on 4 vCPUs (Intel Xeon).", "r²SCAN+SOC single point with band energies (8 atoms, 48 k-points, with a search for the band edges over many further k-points): 11 s on 16 vCPUs (Intel Xeon).", "Together these used 5.9 vCPU-minutes."]}}